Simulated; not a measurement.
{"step": "RuF* → Ru* + F*", "face": "CsCl-type RuSi(110)", "about": "Part of a network of reactions for the thermal atomic layer deposition of RuSi on itself. The slab was cut from the crystal at rev-vdW-DF2's lattice (a = 2.931 Å), and is 6.3 Å thick, with its lowest 50% of atoms held and Ru and Si outermost. In rev-vdW-DF2 it had the lowest surface energy of 8 endings of 5 low-index faces that aren't polar, each in its smallest cell, at chemical potentials midway between those of the film's equilibria with its two neighbouring solids. In rev-vdW-DF2's tests of this slab with Cl, CO and an adatom, a finer k-mesh than the energies' moved an energy of adsorption by up to 0.03 eV (1.5%), a wider cell (where the site was the same) by 0.02 eV (1.1%), and more held layers by 0.04 eV (2.2%), where the percentages are of those energies' mean size. The film is taken to be this form of the crystal, though it may grow in another, or be amorphous.", "method": "Plane-wave PAW DFT in our DFT code. rev-vdW-DF2 made the structures and vibrations, from starts that learned potentials proposed, and r²SCAN+rVV10, optB88-vdW and RPBE are single points on those structures. optB88-vdW is close kin to rev-vdW-DF2, so their agreement shows little, and RPBE has no dispersion, so it binds large fragments too weakly. A star marks what is adsorbed. Each fragment is alone in its cell on a clean face, where a film that grows is crowded and rough. Energies are electronic, with no zero-point energy unless they say so. The slab is Ru32Si32, with its lowest 32 atoms held, in a cell of 0.97 nm² by 22.5 Å, with a dipole correction. Its k-mesh is 2×2 shifted for structures and 3×3 for energies, which are extrapolated from a Gaussian smearing of 0.2 eV. Each energy had a search for lower electronic states. rev-vdW-DF2's also tested for a magnet, and the other methods have spin only where it found one. Wavenumbers are with the slab held still, so by the reduced mass the stretch of a bond to one of its atoms is too low, by up to about half where that atom is much the lighter. Reactants and products are each at their lowest found, and apart, from runs that aren't among those timed here. Atoms count as bonded within 1.22 times the sum of their covalent radii plus 0.1 Å, and hollows of different stacking aren't told apart.", "search": "The learned potential PET-MAD began 18 scans and 40 guesses with the bonds half made, and refined the lowest, which it also tried at 24 other places. Another learned potential climbed from 32 copies of the lowest tops. DFT tried 4 of the lowest paths, and a lower one may exist. Moves between sites and conformers are taken to be faster than the step. One calculator jumped between all these structures, which is the likely cause of any warning on its trajectory's energy.", "known_errors": ["Against 15 barriers of small molecules on Ru, Rh, Ir and NiAl, derived from measurements (three are those of functionals that match molecular beams, one of them RPBE), the mean absolute error was 0.41 eV (46% of the mean size) in rev-vdW-DF2, 0.50 (55%) in r²SCAN+rVV10, 0.35 (39%) in optB88-vdW and 0.16 (18%) in RPBE. On average rev-vdW-DF2 put the 7 from the gas 0.56 eV (77%) too low, the 5 splittings on the surface 0.29 eV (31%) too low and the 3 recombinations 0.28 eV (22%) too high. In rev-vdW-DF2, 29 differences between them of over 0.2 eV (0.87 on average) were 58% off, and 86% had the right sign. So rev-vdW-DF2 missed our pass mark (0.2 eV and 25%, with differences under 50% off and 85% right in sign). RPBE met it. Trends between faces are barely tested. No measured case had a halogen, a precursor or a large ligand, or was on Mo or a silicide.", "In all 26 whole reactions that were checked against tabulated enthalpies (of metal halides, carbonyls and RuO₄), all four methods put the way from the gaseous precursor to the film too far uphill, by a mean 1.6 to 1.9 eV a molecule (47% to 57% of the mean size). Their spread doesn't show this error, and how it's shared among the steps is unknown.", "A random 162 steps were searched again on PET-MAD alone, about three times as hard and from another seed. In rev-vdW-DF2 its top was over 0.1 eV lower (about 14% of a typical barrier) in 24, and that much higher in 11. Only 10 of the lower ones were converged saddles that lead to the products, and those were at most 0.5 eV lower.", "As a test of the program alone, VASP made r²SCAN+rVV10 single points on the same structures for 1099 steps of smaller fragments without spin. Its barriers differed from our DFT code's by a mean 0.004 eV (0.6% of their mean size), and by at most 0.03."], "outcome": "The top is a saddle that was converged on DFT's forces, with a negative curvature along its mode. DFT relaxations from its two sides gave the structures before and after it. Those could stop at 0.05 eV/Å, so either may be a shelf and no true minimum.", "top_above_the_reactants_eV": {"rev-vdW-DF2": 0.77, "r²SCAN+rVV10": 0.81, "optB88-vdW": 0.7, "RPBE": 0.85, "range": "0.15 eV, 19% of their mean size (0.11 eV without RPBE)"}, "reaction_energy_eV": {"rev-vdW-DF2": 0.17, "r²SCAN+rVV10": 0.04, "optB88-vdW": 0.02, "RPBE": 0.15, "range": "0.15 eV, of values near zero (0.15 eV without RPBE)", "signs": "too near zero to tell"}, "rates": {"about": "By transition-state theory, at kT/h over the highest in free energy of the top and the two sides, with no tunnelling, diffusion or count of equivalent paths. Where two fragments meet, a constant is per site, and is to be multiplied by both coverages. The adsorbate's atoms vibrate harmonically on a rigid slab, with imaginary modes and those under 50 cm⁻¹ raised to that, which understates the entropy of what is loosely bound.", "°C": [200, 300, 400], "forward": {"rev-vdW-DF2_zero_point_change_to_the_top_eV": -0.01, "rev-vdW-DF2_prefactor_over_the_top_at_300_°C_per_s": "1.7e+12", "log10_rate_constant_per_s": {"rev-vdW-DF2": [4.2, 5.6, 6.6], "r²SCAN+rVV10": [3.7, 5.2, 6.3], "optB88-vdW": [4.9, 6.2, 7.1], "RPBE": [3.3, 4.9, 6.0], "range": [1.6, 1.3, 1.1], "range_without_RPBE": [1.2, 1.0, 0.8]}}, "backward": {"rev-vdW-DF2_zero_point_change_to_the_top_eV": -0.01, "rev-vdW-DF2_prefactor_over_the_top_at_300_°C_per_s": "2.2e+12", "log10_rate_constant_per_s": {"rev-vdW-DF2": [6.1, 7.2, 7.9], "r²SCAN+rVV10": [4.2, 5.7, 6.7], "optB88-vdW": [5.3, 6.5, 7.4], "RPBE": [5.0, 6.3, 7.2], "range": [1.9, 1.5, 1.2], "range_without_RPBE": [1.9, 1.5, 1.2]}}}, "in_rev-vdW-DF2": {"apart": {"RuF*": "Ru to 2 Ru and 2 Si", "Ru*": "Ru to 2 Ru and 2 Si", "F*": "F to 1 Si"}, "along_the_path": {"before": {"eV_against_the_top_on_the_structures_mesh": -0.84, "parting_Ru1–F2_Å": 1.86, "bonded": "Ru to 2 Ru and 2 Si"}, "top": {"eV_against_the_top_on_the_structures_mesh": 0.0, "parting_Ru1–F2_Å": 2.03, "bonded": "Ru to 2 Ru and 2 Si; F to 1 Si"}, "after": {"eV_against_the_top_on_the_structures_mesh": -0.25, "parting_Ru1–F2_Å": 2.75, "bonded": "Ru to 2 Ru and 2 Si; F to 1 Si"}}, "at_the_top": {"bonds_to_the_slab_Å": {"Ru1–Si(s)": [2.28, 2.29], "Ru1–Ru(s)": [2.39, 2.91], "F2–Si(s)": [2.17]}, "own_bonds_Å": {"Ru1–F2": 2.03}, "bader_charge_e": -0.95, "bader_charges_e": {"Ru1": -0.27, "F2": -0.68}, "work_function_eV": {"clean": 5.14, "with_it": 5.28}, "d_band_centre_of_the_bonded_atoms_when_clean_eV": -1.33, "largest_move_of_a_slab_atom_Å": 0.58, "wavenumbers_cm-1": "118i 101 142 174 193 455", "structure_Å": "Ru1 0.00 0.00 1.49; F2 0.31 1.73 2.50; Si(s) 0.73 1.87 0.37; Si(s) -1.37 -1.08 0.02; Ru(s) -1.94 1.45 -0.12; Ru(s) 1.54 -0.92 -0.09"}}, "run_times": ["a search for a fragment's poses with the learned potential PET-MAD (66 atoms): 126 s on 16 vCPUs (Intel Xeon).", "a search for a step's saddles with the learned potential PET-MAD (66 atoms): 609 s on 16 vCPUs (AMD EPYC).", "rev-vdW-DF2 search for a saddle and its ends in our DFT code, with the learned potential PET-MAD choosing the steps, 2 runs (66 atoms): 722 to 1,013 s each on 16 vCPUs (Intel Xeon).", "rev-vdW-DF2 relaxation of a slab in our DFT code (64 atoms): 22 s on 16 vCPUs (AMD EPYC).", "rev-vdW-DF2 single point on a slab in our DFT code, with a search for lower electronic states, 3 runs (64 to 66 atoms): 13 to 154 s each on 16 vCPUs (AMD EPYC).", "r²SCAN+rVV10 single point on a slab in our DFT code, with a search for lower electronic states, 2 runs (64 to 66 atoms): 57 to 69 s each on 16 vCPUs (AMD EPYC).", "optB88-vdW single point on a slab in our DFT code, with a search for lower electronic states, 2 runs (64 to 66 atoms): 25 to 133 s each on 16 vCPUs (AMD EPYC, Intel Xeon).", "RPBE single point on a slab in our DFT code, with a search for lower electronic states, 2 runs (64 to 66 atoms): 15 to 53 s each on 16 vCPUs (AMD EPYC, Intel Xeon).", "searches for saddles and their ends with a learned potential, and not DFT (66 atoms): 5 s on one shared H100.", "rev-vdW-DF2 force constants of an adsorbate by finite differences in our DFT code (66 atoms): 292 s on 16 vCPUs (Intel Xeon)."]}